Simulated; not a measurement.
{"formula": "RbI3O8", "space_group": "P-4", "property": "relaxed structure and formation energy", "method": {"name": "r²SCAN+rVV10", "program": "our DFT code", "known_error": "On layered crystals in our tests, it missed measured formation enthalpies by 0.08 eV per atom and volumes by 1.9% on average. Its competing phases and elements may have used any of our builds. Put on one zero, their energies agreed within 0.13 meV per atom in nine of ten, but about one magnetic run in fifty ended in another state."}, "notes": ["The values with spin–orbit coupling rest on a further run, with no atom moved. All the others leave it out. In our tests on six compounds, our DFT code and VASP differed by 0.01 eV per atom on average in the coupling's effect on the formation energy.", "The hull is built from a list of measured and predicted phases of these elements, in the same method. Most of those were relaxed by a learned potential and then loosely by DFT, which in a few left the potential's cell as it was.", "A label such as Rb1 counts that element's sites, in the structure's order.", "The formation energy is relative to bcc Rb, solid I₂ and O₂ molecules.", "The gap in r²SCAN+rVV10 is typically 20 to 30% too narrow, by our tests.", "With spin–orbit coupling a gap in r²SCAN+rVV10 is usually too narrow, so it needn't be nearer the real one than the gap without."], "caution": "Some of these results are doubtful; see the notes after them.", "values": {"formation_energy_eV_per_atom": -0.592, "energy_above_hull_meV_per_atom": 22, "cohesive_energy_eV_per_atom": 2.92, "band_gap_eV": 3.51, "gap_is_direct": false, "least_direct_gap_eV": 3.62, "density_g_per_cm3": 4.86, "volume_Å3_per_atom": 16.91, "magnetic_order": "none", "formation_energy_with_spin_orbit_eV_per_atom": -0.576, "band_gap_with_spin_orbit_eV": 3.3, "least_direct_gap_with_spin_orbit_eV": 3.41, "dimensions_of_bonding": 3, "is_polar": false, "nearest_neighbours_Å": {"I–O": 1.79, "Rb–O": 2.72}, "neighbours": {"Rb1": "8 O (4 at 2.80 and 4 at 2.92 Å) [4 more O at 3.73 Å]", "Rb2": "12 O (4 at 2.72, 4 at 3.30 and 4 at 3.42 Å)", "I1": "4 O (2 at 1.82 and 2 at 2.05 Å, the nearest two 113° apart)", "I2": "4 O (2 at 1.79, 1 at 1.97 and 1 at 2.38 Å) [IO₃ trigonal pyramid]", "O1 and O4": "1 I at 1.79 Å and 1 Rb at 2.72 to 2.80 Å", "O2": "2 I at 1.97 and 2.05 Å (125° apart) and 2 Rb at 2.92 and 3.30 Å", "O3": "2 I at 1.82 and 2.38 Å (152° apart) and 1 Rb at 3.42 Å"}, "lowest_mixture_of_other_formulas": [{"formula": "I2O5", "space_group": "P2_1/c", "share_of_atoms": 0.583, "formation_energy_eV_per_atom": -0.289, "structure_is_from": "the Materials Project"}, {"formula": "RbIO3", "space_group": "R3m", "share_of_atoms": 0.417, "formation_energy_eV_per_atom": -1.068, "structure_is_from": "the Materials Project"}], "energy_above_that_mixture_meV_per_atom": 22}, "structure": {"cell": {"a": 8.157, "c": 6.101}, "sites": [["Rb", "1a", 0, 0, 0], ["Rb", "1c", 0.5, 0.5, 0], ["I", "2g", 0, 0.5, 0.0975], ["I", "4h", 0.2346, 0.26, 0.5932], ["O", "4h", 0.0231, 0.2267, 0.6569], ["O", "4h", 0.1585, 0.6936, 0.1304], ["O", "4h", 0.1469, 0.3859, 0.261], ["O", "4h", 0.2591, 0.4646, 0.6942]], "relaxed_in": "r²SCAN+rVV10", "before_relaxation": {"source": "a guess, made by putting other elements into another crystal's structure, and relaxing or resizing it with learned potentials", "space_group": "P-4", "cell": {"a": 8.715, "c": 6.391}, "sites": [["Rb", "1a", 0, 0, 0], ["Rb", "1c", 0.5, 0.5, 0], ["I", "2g", 0, 0.5, 0.1781], ["I", "4h", 0.2146, 0.2395, 0.611], ["O", "4h", 0.0125, 0.207, 0.6506], ["O", "4h", 0.0751, 0.7241, 0.1958], ["O", "4h", 0.1624, 0.4512, 0.3458], ["O", "4h", 0.247, 0.394, 0.7923]]}}, "notes_on_the_results": {"notes": ["DFT reaches this structure both by itself and after a learned potential has taken the relaxation's first steps. No distortion of lower symmetry was looked for, except any that an order of spins or orbitals brings, so the crystal may be unstable against one.", "The crystal's relaxation moved far from the starting structure.", "Through its 4 O, I1 shares corners with 4 I (I–O–I 125 to 152°). Through its 4 O, I2 shares corners with 2 I (I–O–I 125 to 152°). That count leaves out Rb.", "The strongest bonds, judged by their lengths, form a three-dimensional network, which would be layers without the I–O bonds of 2.38 Å or more.", "No moments survive from a start with parallel spins.", "The band gap is indirect, from a point near k = (0.41, 0.07, 0) to Z. The least direct gap lies at Z. Here k is in the reciprocal axes of the conventional cell."]}, "run_times": {"relaxation_and_ground_state": ["The learned potential PET-MAD, first guess at the structure, which DFT may not use (24 atoms): 24 s on 4 vCPUs (Intel Xeon).", "Our DFT code, r²SCAN+rVV10 single point, 3 runs (24 atoms): from 13 s (24 k-points, spin-polarised) to 21 s (96 k-points) on 16 vCPUs (Intel Xeon), summing to 55 s.", "Our DFT code, r²SCAN+rVV10 single point (24 atoms, 16 k-points): 18 s on 4 vCPUs (Intel Xeon).", "Our DFT code, r²SCAN+rVV10 relaxation, 3 runs (24 atoms): from 8 s (16 k-points, 2 steps) to 24 s (24 k-points, 12 steps) on 16 vCPUs (Intel Xeon), summing to 55 s.", "Our DFT code, r²SCAN+rVV10 single point with band energies, 2 runs (24 atoms, 24 k-points): 11 s (bands at 10 k-points) and 19 s (bands at 27 k-points) on 16 vCPUs (Intel Xeon).", "Our DFT code, r²SCAN+rVV10 single point with band energies (24 atoms, 24 k-points, bands at 9 k-points): 30 s on 4 vCPUs (Intel Xeon).", "Our DFT code, r²SCAN+rVV10+SOC single point with band energies, 2 runs (24 atoms, 16 k-points): 31 s (with a search for the band edges over many further k-points) and 34 s (bands at 10 k-points) on 16 vCPUs (Intel Xeon).", "Together these used 59 vCPU-minutes."]}}